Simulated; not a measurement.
{"material": "amorphous Ta₈₇Zr₁₃ oxide", "nominal_atomic_percent": {"O": 70.89, "Ta": 25.33, "Zr": 3.78}, "how_its_cells_were_made": "The learned potential PET-MAD-S 1.6 cooled 6 melts of about 102 atoms (starting temperature 4200 to 4400 K) at 91 to 97 K/ps, with its pressure corrected to DFT's, to 45% of their starting temperature, and then to 300 K in a few ps. VASP, in r²SCAN+rVV10 without spin, then relaxed each glass's atoms and volume at 0 K. Springs kept the hot anions from pairing. So fast a quench leaves more disorder than a real glass has, and the composition may really crystallise or unmix.", "cell": "Number 4 of 6. One cell's values scatter about the glass's.", "atoms_in_the_cell": {"O": 73, "Ta": 26, "Zr": 4}, "structure": {"method": "A learned potential's quench, last relaxed in r²SCAN+rVV10 by our DFT code.", "cubic_cell_side_angstrom": 11.339, "positions_angstrom": {"O": [[0.84, 3.31, 7.54], [0.03, 3.05, 10.29], [10.5, 7.11, 4.95], [3.33, 2.4, 5.5], [4.44, 8.16, 7.16], [2.1, 1.0, 9.09], [8.18, 5.9, 1.53], [9.52, 8.32, 2.1], [2.27, 9.65, 9.77], [9.79, 1.57, 3.21], [8.77, 10.05, 8.17], [4.98, 4.33, 6.28], [4.66, 10.73, 7.78], [3.95, 5.95, 3.85], [8.11, 10.47, 1.95], [4.29, 0.4, 10.9], [6.86, 11.18, 9.68], [2.56, 7.35, 10.48], [10.72, 0.2, 9.11], [6.87, 4.15, 9.71], [6.78, 0.93, 3.0], [10.36, 6.75, 9.9], [4.9, 8.33, 9.57], [1.55, 8.18, 4.97], [2.85, 5.17, 1.16], [5.92, 5.98, 7.93], [7.68, 7.64, 9.37], [2.29, 0.63, 3.26], [0.16, 8.86, 0.41], [6.22, 10.39, 4.86], [8.47, 1.87, 9.52], [11.05, 10.99, 2.07], [9.31, 0.37, 0.23], [0.2, 5.44, 0.84], [11.21, 8.87, 8.39], [9.29, 9.47, 10.57], [2.4, 5.0, 5.64], [0.12, 3.23, 2.34], [7.96, 2.82, 4.89], [4.71, 10.84, 2.25], [8.78, 0.18, 5.67], [3.21, 3.78, 8.12], [5.26, 2.2, 8.77], [4.49, 4.9, 9.97], [4.35, 2.41, 1.29], [1.21, 5.06, 9.4], [9.29, 5.1, 7.76], [7.93, 3.02, 1.07], [9.34, 7.74, 7.12], [1.66, 1.48, 1.1], [6.99, 3.59, 7.3], [6.59, 8.45, 2.63], [5.8, 4.77, 0.87], [5.63, 3.9, 3.94], [10.33, 4.17, 5.24], [1.28, 0.3, 6.66], [2.62, 3.58, 3.24], [0.24, 6.25, 7.0], [2.81, 6.45, 8.01], [4.21, 8.54, 4.55], [2.85, 3.06, 10.65], [6.74, 8.99, 6.87], [2.63, 8.03, 2.01], [3.57, 10.91, 5.42], [7.93, 5.71, 5.04], [9.44, 2.49, 7.26], [9.17, 4.44, 10.34], [2.53, 10.4, 0.86], [0.47, 1.6, 4.62], [8.34, 8.71, 4.64], [10.6, 9.69, 5.92], [1.97, 8.99, 7.32], [1.27, 6.09, 3.43]], "Ta": [[1.35, 4.7, 2.28], [6.36, 10.4, 2.98], [0.48, 1.36, 2.63], [7.58, 4.63, 0.31], [2.82, 7.46, 3.77], [9.53, 8.17, 9.03], [11.04, 5.02, 10.47], [6.15, 7.76, 8.29], [5.18, 0.41, 9.27], [2.29, 0.92, 5.22], [9.89, 9.83, 1.09], [0.25, 8.19, 6.37], [8.95, 0.07, 9.67], [8.49, 3.54, 8.56], [1.73, 4.99, 7.37], [3.8, 4.15, 4.62], [3.42, 0.7, 1.31], [4.09, 4.09, 0.33], [8.64, 9.75, 6.16], [9.78, 5.73, 5.98], [4.84, 9.65, 6.0], [3.09, 8.13, 8.75], [1.98, 8.74, 0.3], [1.62, 2.76, 9.28], [5.17, 4.15, 8.37], [6.82, 4.14, 5.37]], "Zr": [[9.79, 2.03, 5.39], [8.36, 1.27, 1.93], [1.08, 10.7, 8.4], [8.12, 7.38, 3.11]]}}, "density": {"method": "The volume that VASP's r²SCAN+rVV10 gave after the learned potential's quench.", "known_error": "It was 4% from the measured density (root mean square) in 45 oxide glasses and dense films.", "g_per_cm3": 7.1}, "thermal_conductivity": {"method": "Calculated by the harmonic theory of Allen and Feldman, in r²SCAN+rVV10 without spin, by our plane-wave PAW DFT code. That relaxed the cell's atoms again at its volume, to 0.003 eV/Å, and found its force constants by perturbation theory, at 500 eV and Γ. They were interpolated to 4×4×4 wavevectors, with the long-ranged forces of the Born charges. A mode's diffusivity sums its couplings to the others by the heat flux, and we gave that sum's delta function a Gaussian's standard deviation of 1 meV, which is four spacings of the lower half of the modes. The modes have Bose–Einstein statistics, and the structure is frozen at every temperature. Anharmonicity, the long free paths of sound waves, any electrons' heat and a film's interfaces are left out.", "known_error": "It usually reads low, and it failed its check on films. For about 55 bulk oxide glasses at room temperature, it gave a median 0.8 of the measured value, and 0.65 to 1.1 for eight in ten. About a quarter of those were measured as diffusivities, which we multiplied by our own heat capacities. For 19 oxide and nitride films the median was 0.8 too, but that range was 0.5 to 1.6, and it predicted the changes between one laboratory's films no better than assuming none. In–Zn and In–Ga–Zn oxides read 0.45 to 0.75, and no oxide of Hf or Zr could be checked. Other temperatures are nearly unchecked, and the cold values can be much lower still, as Si₃N₄'s was at 100 K.", "at_300_k_w_per_m_k": 0.685, "along_x_y_and_z_at_300_k_w_per_m_k": [0.723, 0.697, 0.637], "by_temperature_w_per_m_k": {"100 K": 0.368, "150 K": 0.49, "200 K": 0.576, "250 K": 0.638, "300 K": 0.685, "400 K": 0.748, "500 K": 0.785, "600 K": 0.808}}, "dielectric_response": {"method": "Perturbation theory in r²SCAN+rVV10 by our DFT code, on a shifted 2×2×2 mesh, with the ions' part from the harmonic modes at Γ. One soft mode can dominate that part in a cell.", "known_error": "These weren't themselves checked against measurements. In 356 oxide cells both constants were a median 2% above those of a method in VASP, whose static constant erred by about 25% against measured oxides. That one was 1.6 to 1.8 times too high for five of nine films with much La or Zr, and only 0.4 to 0.6 of the four highest measured constants, those of Nb₂O₅, SrTa₂O₆, LaLuO₃ and a bismuth borate.", "electronic_dielectric_constant": 4.24, "static_dielectric_constant": 17.8, "mean_born_charges_e": {"O": -2.49, "Ta": 6.12, "Zr": 5.61}}, "run_times": ["r²SCAN+rVV10 relaxation, perturbation theory with a field and Allen–Feldman sums in our DFT code (103 atoms): 698 s on 16 vCPUs (AMD EPYC)."]}